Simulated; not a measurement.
{"formula": "YNiGa2Al2", "space_group": "Cmcm", "property": "optical response and colour of a metal", "method": {"name": "r²SCAN", "program": "dft", "known_error": "In our tests on 21 metals, its reflectance near 633 nm missed the measured one by 4 percentage points in the median, but by 19 to 28 in copper, TiN and AuAl₂, and in an earlier test by 38 in VN."}, "notes": ["The spectrum is that of independent particles, without local fields or spin–orbit coupling. The free electrons' damping isn't calculated, but taken as 0.1 eV. The transitions between bands are smeared by 0.1 eV, and their lifetimes, which would smooth peaks and dips, are left out.", "A reflectance is a flat surface's at normal incidence, and the colour is that of its mirror reflection in daylight. They and ε are means over polarisations. The film is free-standing and has that mean ε, and the sunlight is AM1.5G. The sphere is far smaller than the wavelength, and a value for a range is a mean over photon energy. The dip is the lowest clear local minimum from 390 to 750 nm, and its place is only rough.", "The lowest plasmon is taken as the first energy at which ε₁ rises through zero with an ε₂ under 2, or under 5 if that zero is sharp. The strongest peak of energy loss can lie far higher. Over 8 eV ε₁ often grazes zero, so the plasmon can be many eV wide, and another zero could have counted. Its energy hasn't been tested against measurement."], "structure": {"cell": {"a": 4.02, "b": 15.195, "c": 6.664}, "sites": [["Y", "4c", 0, 0.385, 0.25], ["Ni", "4c", 0, 0.7271, 0.25], ["Ga", "4a", 0, 0, 0], ["Ga", "4c", 0, 0.5755, 0.25], ["Al", "8f", 0, 0.1901, 0.0541]], "relaxed_in": "r²SCAN", "starting_structure": "a calculated one from the Open Quantum Materials Database"}, "values": {"unscreened_plasma_energy_of_free_electrons_eV": 4.44, "least_unscreened_plasma_energy_over_polarisations_eV": 3.11, "polarisation_of_plasmon_and_onset": "along a", "lowest_plasmon_eV": 14.89, "interband_onset_eV": null, "reflectance_percent": {"450 nm": 59, "550 nm": 56, "633 nm": 58, "650 nm": 59}, "permittivity_at_633_nm": {"ε1": -1.4, "ε2": 24}, "dip_in_reflectance": {"wavelength_nm": 540, "reflectance_percent": 56}, "interband_ε2": {"0.5 eV": 57, "0.75 eV": 43, "1 eV": 34, "1.25 eV": 35, "1.5 eV": 32, "2 eV": 24, "3 eV": 19, "5 eV": 7.8}, "plasmonic_quality_−ε1/ε2_at_633_nm": 0.06, "colour_CIELAB": {"L*": 80, "a*": 2, "b*": -2, "C*": 2}, "sunlight_absorbed_by_an_opaque_piece_percent": 38, "daylight_through_a_10_nm_film_percent": 18, "width_of_hyperbolic_range_eV": 0.0, "absorption_of_a_small_sphere_in_water_um2_per_um3": {"400 to 700 nm": 12, "700 to 1350 nm": 4.3}, "mean_interband_ε2_from_800_to_2500_nm": 38}, "ground_state": {"method": "r²SCAN", "program": "dft", "energy_above_hull_meV_per_atom": 50, "magnetic_order": "none"}, "notes_on_the_results": {"notes": ["The free electrons' plasma energy is 4.44 eV (5.3 along a, 3.1 along b and 4.7 along c). The plasmon is given for light polarised along a, where the crystal conducts best. That polarisation's ε₁ first rises through zero at 2.19 eV, but with an ε₂ of 18 that is too damped to count as a plasmon. The lowest zero that is sharp, or has little loss, is the plasmon at 14.89 eV.", "For light polarised along a, the ε₂ of the transitions between bands is already over 1 at 0.3 eV, the lowest energy that is looked at, so no onset is given. A clear window, in which it stays under 1 just above the plasmon, is looked for only where the plasmon lies under 5 eV.", "At 633 nm, by axis, ε is −2.4 + 21i along a, 2.5 + 27i along b and −4.4 + 25i along c. Depending on the polarisation, it reflects 57% along a, 57% along b and 60% along c, a contrast of 4 points by the unrounded values.", "The absorption of a small sphere of it in water has no strong, clear peak between 0.5 and 5 eV, but rises to 67 μm² per μm³ by 5 eV. The sphere's plasmon needs ε₁ near −3.5 and a small ε₂.", "From 0.55 eV to 2.50 eV, ε₁ is negative for one polarisation and positive for another. But to count as hyperbolic it has to be larger in size than ε₂ in both, and no such range is 0.05 eV wide. Within that stretch it comes nearest at 0.96 eV, where ε is −25 + 31i along a, 19 + 38i along b and −6.1 + 39i along c."]}, "run_times": {"this_property": ["r²SCAN single point with independent-particle optics (12 atoms, 360 k-points, 180-point k-mesh for the optics, 143 bands, k·p interpolation between the k-points): 2.1 min on 4 vCPUs (AMD EPYC)."]}}